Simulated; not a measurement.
{"formula": "(NH4)2NbOF5", "space_group": "C2/c", "property": "effective masses", "method": {"name": "r²SCAN+rVV10 without spin–orbit coupling or phonons, as the bare bands' conductivity masses, averaged over each edge's carriers at 300 K", "program": "The DFT code and BoltzTraP2 26.3.1"}, "notes": ["A carrier's mass is the harmonic mean over directions.", "The distance to the next band is the least at one k-point, among the states within 0.1 eV of the edge.", "A density-of-states mass gives the effective density of states at 300 K, and can lie under the conductivity mass where a band isn't parabolic.", "Values are capped at 50 mₑ. A heavier mass is only rough, and the interpolation's noise can make it far too light.", "Coordinates of k are in the reciprocal axes of the conventional cell.", "The remaining notes are on the crystal's structure and ground state.", "In a wide-gap oxide of Ti, V, Nb, Ta, Mo or W, the gap in r²SCAN+rVV10 is typically 0 to 15% below the measured edge of absorption, by our tests."], "values": {"electron_mass_mₑ": 23, "electron_masses_by_direction_mₑ": {"along b": 9.0, "normal to the bc plane": "over 50", "along c": "over 50"}, "electron_density_of_states_mass_mₑ": 15, "effective_density_of_conduction_states_at_300_K_per_cm3": 1.5e+21, "conduction_bottom_at": "zone-boundary point k = (1, 0, 0)", "distance_to_the_next_conduction_band_eV": 0.0, "hole_mass_mₑ": "over 50", "hole_masses_by_direction_mₑ": {"at 2° from the normal to the bc plane": "over 50", "at 2° from c": "over 50", "along b": "over 50"}, "hole_density_of_states_mass_mₑ": 35, "effective_density_of_valence_states_at_300_K_per_cm3": 5.3e+21, "valence_top_at": "zone-boundary point k = (0.5, 0.5, −0.5)", "distance_to_the_next_valence_band_eV": 0.0}, "structure": {"cell": {"a": 20.089, "b": 5.881, "c": 14.172, "beta": 134.69}, "sites": [["N", "8f", 0.1202, 0.2452, 0.3026], ["N", "8f", 0.1391, 0.2527, 0.6694], ["H", "8f", 0.0594, 0.1533, 0.2356], ["H", "8f", 0.0899, 0.3382, 0.5815], ["H", "8f", 0.1067, 0.4119, 0.3074], ["H", "8f", 0.1261, 0.2713, 0.7279], ["H", "8f", 0.1377, 0.082, 0.6517], ["H", "8f", 0.1518, 0.2428, 0.2686], ["H", "8f", 0.1639, 0.1717, 0.3946], ["H", "8f", 0.2048, 0.3112, 0.7188], ["Nb", "8f", 0.1237, 0.2513, 0.9741], ["O", "8f", 0.105, 0.2861, 0.8342], ["F", "8f", 0.0316, 0.0146, 0.9105], ["F", "8f", 0.0358, 0.4773, 0.9346], ["F", "8f", 0.1615, 0.2086, 0.1572], ["F", "8f", 0.213, 0.0018, 0.0517], ["F", "8f", 0.2207, 0.4785, 0.0816]], "relaxed_in": "r²SCAN+rVV10", "starting_structure": "a measured one from the Crystallography Open Database"}, "ground_state": {"method": "r²SCAN+rVV10", "program": "dft", "energy_above_hull_meV_per_atom": 0, "magnetic_order": "none"}, "notes_on_the_results": {"notes": ["Electrons, whose edge lies at the zone-boundary point k = (1, 0, 0): 9.00 mₑ along b, 58 normal to the bc plane and 220 along c, with a harmonic mean of 22.6. Their density-of-states mass, with all bands and valleys, is 15.2 mₑ. At the edge's own wavevector, the next band lies 0.04 eV higher. Among the states within 0.1 eV of the edge, that vertical distance falls to zero.", "The valence band comes within 0.02 eV of its top at the zone-boundary point k = (1, 0, 0) too.", "Holes, whose edge lies at the zone-boundary point k = (0.5, 0.5, −0.5): 920 mₑ at 2° from the normal to the bc plane, 1500 at 2° from c and 2200 along b, with a harmonic mean of 1400. Their band comes within 0.02 eV of that edge at the zone-boundary point k = (1, 0, 0), where the gap counts as direct. Their density-of-states mass, with all bands and valleys, is 35.4 mₑ. At the edge's own wavevector, the next band lies 0.01 eV lower. Among the states within 0.1 eV of the edge, that vertical distance falls to zero.", "The interpolation failed our checks on a uniform k-mesh of 81 points, so these masses are from one of 300, with any finer points near the band edges.", "The remaining notes are on the crystal's structure and ground state.", "The crystal's relaxation began in space group Cc with 68 atoms in the primitive cell, and ended within 0.03 Å of the higher symmetry of space group C2/c."], "on_the_method": {"known_error": "We have no test on crystals of molecules or on bands as narrow as its electrons' and holes', whose masses depend strongly on the functional, and whose real carriers often hop as small polarons."}}, "run_times": {"this_property": ["r²SCAN+rVV10 single point with band energies, 10 runs (68 atoms, 24 k-points): from 13 s (bands at 1 k-point) to 6.3 min (bands at 320 k-points) on 16 vCPUs (Intel Xeon), summing to 22 min.", "BoltzTraP2, band interpolation and Boltzmann transport, 2 runs (68 atoms, 16 bands): 3 s (90 irreducible k-points) and 4 s (96 irreducible k-points) on 4 vCPUs (AMD EPYC).", "Together these used 5.8 vCPU-hours."]}}